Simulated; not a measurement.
{"formula": "KLiMn2Si4O12", "space_group": "C2/m", "property": "infrared spectrum", "method": {"name": "r²SCAN+U (U = 1.7 eV on Mn), from the harmonic vibrations at Γ and the Born charges, with those charges from Berry phases, and with the electronic permittivity in HSE06", "program": "dft", "known_error": "In our tests of r²SCAN on 200 measured infrared and Raman lines of 41 crystals, half of the frequencies were within 1.6% and nine in ten within 7%, soft ones worst, but no intensity was compared with a measurement; none of those tests was on a magnet."}, "notes": ["In our tests HSE06's electronic permittivity was 5% below the measured one in MnO, and 7 to 25% below PBEsol+U's in four oxides.", "By symmetry, the optical modes are 14Ag + 13Bg, seen in Raman spectra alone; and 13Au + 17Bu, seen in infrared spectra alone.", "Only a few kinds of bond are examined in naming a mode's motion, so it may also stretch others.", "The lines are at their harmonic, transverse frequencies. Stability away from Γ wasn't calculated. Intensities are areas, averaged over directions and for a mole of the formula as it's written. A relative one has the largest as 100, and is null where symmetry forbids the line. Brackets give the direction of the field that is absorbed. Only the main shares of the kinetic energy are given.", "The remaining notes are on the crystal's structure and ground state.", "In our tests on oxides, the gap in r²SCAN with a U missed measured ones by 0.5 eV on average, and was about as often too wide as too narrow.", "r²SCAN+U can choose the wrong magnetic order, or give one to a crystal that really has none."], "caution": "Some of these results are doubtful; see the notes after them.", "structure": {"cell": {"a": 5.296, "b": 8.93, "c": 10.081, "beta": 97.83}, "sites": [["K", "2a", 0, 0, 0], ["Li", "2d", 0, 0.5, 0.5], ["Mn", "4h", 0, 0.1528, 0.5], ["Si", "8j", 0.0621, 0.3296, 0.2268], ["O", "4i", 0.1098, 0, 0.3969], ["O", "4i", 0.4528, 0, 0.8318], ["O", "8j", 0.106, 0.3212, 0.386], ["O", "8j", 0.2043, 0.2495, 0.8395]], "relaxed_in": "r²SCAN+U (U = 1.7 eV on Mn)", "starting_structure": "a measured one from the Crystallography Open Database"}, "values": {"infrared_active_lines": 30, "strongest_line_cm-1": 961, "its_intensity_km_per_mol": 2518, "total_intensity_km_per_mol": 13181, "highest_polar_longitudinal_frequency_cm-1": 1124, "lines": [{"frequency_cm-1": 76, "symmetry": "Bu (⊥ b)", "relative_intensity": 2, "raman_active": false, "kinetic_energy": "K 80%, O 16%"}, {"frequency_cm-1": 84, "symmetry": "Ag", "relative_intensity": null, "raman_active": true, "kinetic_energy": "O 90%"}, {"frequency_cm-1": 92, "symmetry": "Bg", "relative_intensity": null, "raman_active": true, "kinetic_energy": "O 51%, Si 48%"}, {"frequency_cm-1": 93, "symmetry": "Bu (⊥ b)", "relative_intensity": 0, "raman_active": false, "kinetic_energy": "O 84%"}, {"frequency_cm-1": 95, "symmetry": "Au (∥ b)", "relative_intensity": 2, "raman_active": false, "kinetic_energy": "K 89%"}, {"frequency_cm-1": 96, "symmetry": "Ag", "relative_intensity": null, "raman_active": true, "kinetic_energy": "O 62%, Si 38%"}, {"frequency_cm-1": 99, "symmetry": "Bu (⊥ b)", "relative_intensity": 4, "raman_active": false, "kinetic_energy": "K 84%"}, {"frequency_cm-1": 133, "symmetry": "Bu (⊥ b)", "relative_intensity": 0, "raman_active": false, "kinetic_energy": "O 37%, Mn 35%, Si 23%"}, {"frequency_cm-1": 145, "symmetry": "Au (∥ b)", "relative_intensity": 0, "raman_active": false, "kinetic_energy": "O 41%, Mn 32%, Si 23%"}, {"frequency_cm-1": 185, "symmetry": "Ag", "relative_intensity": null, "raman_active": true, "kinetic_energy": "O 71%, Si 28%"}, {"frequency_cm-1": 201, "symmetry": "Bg", "relative_intensity": null, "raman_active": true, "kinetic_energy": "Mn 91%"}, {"frequency_cm-1": 203, "symmetry": "Bu (⊥ b)", "relative_intensity": 1, "raman_active": false, "kinetic_energy": "O 43%, Mn 29%, Li 19%"}, {"frequency_cm-1": 219, "symmetry": "Ag", "relative_intensity": null, "raman_active": true, "kinetic_energy": "O 86%"}, {"frequency_cm-1": 233, "symmetry": "Bg", "relative_intensity": null, "raman_active": true, "kinetic_energy": "Mn 64%, O 28%"}, {"frequency_cm-1": 242, "symmetry": "Bu (⊥ b)", "relative_intensity": 6, "raman_active": false, "kinetic_energy": "O 67%, Li 22%"}, {"frequency_cm-1": 275, "symmetry": "Bu (⊥ b)", "relative_intensity": 9, "raman_active": false, "kinetic_energy": "O 50%, Li 36%"}, {"frequency_cm-1": 275, "symmetry": "Ag", "relative_intensity": null, "raman_active": true, "kinetic_energy": "O 79%"}, {"frequency_cm-1": 288, "symmetry": "Bu (⊥ b)", "relative_intensity": 16, "raman_active": false, "kinetic_energy": "O 52%, Li 26%, Mn 21%"}, {"frequency_cm-1": 292, "symmetry": "Au (∥ b)", "relative_intensity": 0, "raman_active": false, "kinetic_energy": "O 88%"}, {"frequency_cm-1": 299, "symmetry": "Bg", "relative_intensity": null, "raman_active": true, "kinetic_energy": "O 72%, Mn 20%"}, {"frequency_cm-1": 330, "symmetry": "Bg", "relative_intensity": null, "raman_active": true, "kinetic_energy": "O 87%"}, {"frequency_cm-1": 338, "symmetry": "Bu (⊥ b)", "relative_intensity": 6, "raman_active": false, "kinetic_energy": "O 87%"}, {"frequency_cm-1": 341, "symmetry": "Ag", "relative_intensity": null, "raman_active": true, "kinetic_energy": "O 99%"}, {"frequency_cm-1": 352, "symmetry": "Au (∥ b)", "relative_intensity": 0, "raman_active": false, "kinetic_energy": "O 46%, Si 32%"}, {"frequency_cm-1": 374, "symmetry": "Ag", "relative_intensity": null, "raman_active": true, "kinetic_energy": "Mn 66%, O 31%"}, {"frequency_cm-1": 376, "symmetry": "Au (∥ b)", "relative_intensity": 12, "raman_active": false, "kinetic_energy": "Li 56%, O 39%"}, {"frequency_cm-1": 397, "symmetry": "Bu (⊥ b)", "relative_intensity": 5, "raman_active": false, "kinetic_energy": "Li 76%"}, {"frequency_cm-1": 402, "symmetry": "Bg", "relative_intensity": null, "raman_active": true, "kinetic_energy": "O 54%, Si 43%"}, {"frequency_cm-1": 426, "symmetry": "Au (∥ b)", "relative_intensity": 9, "raman_active": false, "kinetic_energy": "O 41%, Si 30%, Li 25%"}, {"frequency_cm-1": 438, "symmetry": "Bg", "relative_intensity": null, "raman_active": true, "kinetic_energy": "O 69%, Si 26%"}, {"frequency_cm-1": 443, "symmetry": "Bu (⊥ b)", "relative_intensity": 34, "raman_active": false, "kinetic_energy": "O 74%, Si 25%"}, {"frequency_cm-1": 444, "symmetry": "Ag", "relative_intensity": null, "raman_active": true, "kinetic_energy": "O 73%, Si 26%"}, {"frequency_cm-1": 456, "symmetry": "Au (∥ b)", "relative_intensity": 48, "raman_active": false, "kinetic_energy": "O 73%, Si 21%"}, {"frequency_cm-1": 482, "symmetry": "Bu (⊥ b)", "relative_intensity": 9, "raman_active": false, "kinetic_energy": "O 94%"}, {"frequency_cm-1": 490, "symmetry": "Bg", "relative_intensity": null, "raman_active": true, "kinetic_energy": "O 95%"}, {"frequency_cm-1": 492, "symmetry": "Ag", "relative_intensity": null, "raman_active": true, "kinetic_energy": "O 93%"}, {"frequency_cm-1": 503, "symmetry": "Au (∥ b)", "relative_intensity": 19, "raman_active": false, "kinetic_energy": "O 87%"}, {"frequency_cm-1": 512, "symmetry": "Bg", "relative_intensity": null, "raman_active": true, "kinetic_energy": "O 80%"}, {"frequency_cm-1": 587, "symmetry": "Bu (⊥ b)", "relative_intensity": 23, "raman_active": false, "kinetic_energy": "O 76%, Mn 20%"}, {"frequency_cm-1": 616, "symmetry": "Ag", "relative_intensity": null, "raman_active": true, "kinetic_energy": "O 86%"}, {"frequency_cm-1": 630, "symmetry": "Au (∥ b)", "relative_intensity": 17, "raman_active": false, "kinetic_energy": "O 86%"}, {"frequency_cm-1": 697, "symmetry": "Bu (⊥ b)", "relative_intensity": 6, "raman_active": false, "kinetic_energy": "O 65%, Si 20%"}, {"frequency_cm-1": 698, "symmetry": "Ag", "relative_intensity": null, "raman_active": true, "kinetic_energy": "O 82%, Si 17%"}, {"frequency_cm-1": 754, "symmetry": "Bu (⊥ b)", "relative_intensity": 0, "raman_active": false, "kinetic_energy": "Si 85%", "motion": "stretches Si–O"}, {"frequency_cm-1": 759, "symmetry": "Au (∥ b)", "relative_intensity": 0, "raman_active": false, "kinetic_energy": "Si 84%, O 16%", "motion": "stretches Si–O"}, {"frequency_cm-1": 768, "symmetry": "Ag", "relative_intensity": null, "raman_active": true, "kinetic_energy": "Si 83%, O 17%", "motion": "stretches Si–O"}, {"frequency_cm-1": 775, "symmetry": "Bg", "relative_intensity": null, "raman_active": true, "kinetic_energy": "Si 82%, O 18%", "motion": "stretches Si–O"}, {"frequency_cm-1": 955, "symmetry": "Bg", "relative_intensity": null, "raman_active": true, "kinetic_energy": "O 79%, Si 21%", "motion": "stretches Si–O"}, {"frequency_cm-1": 960, "symmetry": "Ag", "relative_intensity": null, "raman_active": true, "kinetic_energy": "O 75%, Si 25%", "motion": "stretches Si–O"}, {"frequency_cm-1": 961, "symmetry": "Bu (⊥ b)", "relative_intensity": 100, "raman_active": false, "kinetic_energy": "O 75%, Si 25%", "motion": "stretches Si–O"}, {"frequency_cm-1": 962, "symmetry": "Au (∥ b)", "relative_intensity": 21, "raman_active": false, "kinetic_energy": "O 80%, Si 20%", "motion": "stretches Si–O"}, {"frequency_cm-1": 978, "symmetry": "Bg", "relative_intensity": null, "raman_active": true, "kinetic_energy": "O 75%, Si 25%", "motion": "stretches Si–O"}, {"frequency_cm-1": 979, "symmetry": "Au (∥ b)", "relative_intensity": 69, "raman_active": false, "kinetic_energy": "O 74%, Si 26%", "motion": "stretches Si–O"}, {"frequency_cm-1": 1024, "symmetry": "Bu (⊥ b)", "relative_intensity": 90, "raman_active": false, "kinetic_energy": "O 59%, Si 41%", "motion": "stretches Si–O"}, {"frequency_cm-1": 1087, "symmetry": "Bg", "relative_intensity": null, "raman_active": true, "kinetic_energy": "O 84%, Si 16%", "motion": "stretches Si–O"}, {"frequency_cm-1": 1089, "symmetry": "Au (∥ b)", "relative_intensity": 14, "raman_active": false, "kinetic_energy": "O 84%, Si 16%", "motion": "stretches Si–O"}, {"frequency_cm-1": 1123, "symmetry": "Ag", "relative_intensity": null, "raman_active": true, "kinetic_energy": "O 56%, Si 44%", "motion": "stretches Si–O"}]}, "ground_state": {"method": "r²SCAN+U", "program": "dft", "energy_above_hull_meV_per_atom": 0, "magnetic_order": "antiferromagnetic"}, "notes_on_the_results": {"notes": ["The second strongest line, at 1024 cm⁻¹, is 90% as strong as the strongest, so a small error could make them change places.", "The Born charges, as means over directions and each element's atoms, are 1.32 for K, 1.04 for Li, 2.58 for Mn, 3.28 for Si and −1.72 for O. A line's dipole needn't follow from the mean Born charges, since their principal values run from 0.64 to 1.25 for Li, from 1.77 to 3.54 for Mn and from −2.90 to −0.96 for O."]}, "run_times": {"this_property": ["r²SCAN+U finite-difference Γ-point phonons with their ground state (20 atoms, 60 k-points, spin-polarised): 11 min on 16 vCPUs (Intel Xeon).", "r²SCAN+U single point with Berry-phase polarisation, 35 runs (20 atoms, 108 k-points, spin-polarised): 14 to 44 s each on 16 vCPUs, summing to 13 min.", "HSE06 single point (20 atoms, 24 k-points, spin-polarised): 3.1 min on 16 vCPUs (AMD EPYC).", "HSE06 DFPT permittivity and Born charges with their ground state (20 atoms, 24 k-points, further k-points of its own for the field's response, spin-polarised): 4.7 min on 32 vCPUs (AMD EPYC).", "Together these used 9.8 vCPU-hours."]}}